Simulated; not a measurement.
{"formula": "Rb2Sr(CO3)2", "space_group": "R-3m", "property": "effective masses", "method": {"name": "r²SCAN without spin–orbit coupling or phonons, as the bare bands' conductivity masses, averaged over each edge's carriers at 300 K", "program": "The DFT code and BoltzTraP2 26.3.1", "known_error": "We have no test on bands as narrow as its holes', whose masses depend strongly on the functional, and whose real carriers often hop as small polarons, while in our tests the electrons' masses of 12 semiconductors were 8% off HSE06's."}, "notes": ["A carrier's mass is the harmonic mean over directions.", "The distance to the next band is the least at one k-point, among the states within 0.1 eV of the edge.", "The remaining notes are on the crystal's structure and ground state.", "The gap in r²SCAN is typically 20 to 30% too narrow, by our tests."], "structure": {"cell": {"a": 5.603, "c": 19.216}, "sites": [["Rb", "6c", 0, 0, 0.2073], ["Sr", "3a", 0, 0, 0], ["C", "6c", 0, 0, 0.4131], ["O", "18h", 0.1329, 0.8671, 0.5867]], "relaxed_in": "r²SCAN", "starting_structure": "a calculated one, made by putting other elements into a structure from the Materials Project or the Crystallography Open Database and relaxing it with the learned potential PET-OMat"}, "values": {"electron_mass_mₑ": 0.66, "electron_masses_by_direction_mₑ": {"in the ab plane": 0.6, "along c": 0.82}, "electron_density_of_states_mass_mₑ": 0.65, "effective_density_of_conduction_states_at_300_K_per_cm3": 1.3e+19, "conduction_bottom_at": "Γ", "distance_to_the_next_conduction_band_eV": 0.72, "hole_mass_mₑ": 3.3, "hole_masses_by_direction_mₑ": {"in the ab plane": 2.3, "along c": 23}, "hole_density_of_states_mass_mₑ": 4.1, "effective_density_of_valence_states_at_300_K_per_cm3": 2.1e+20, "valence_top_at": "Γ", "distance_to_the_next_valence_band_eV": 0.03}, "ground_state": {"method": "r²SCAN", "program": "dft", "energy_above_hull_meV_per_atom": 5, "magnetic_order": "none"}, "run_times": {"this_property": ["r²SCAN single point with band energies, 3 runs (11 atoms, 4×4×4 k-mesh): from 16 s (bands at 78 k-points) to 18 s (bands at 40 k-points) on 4 vCPUs (Intel Xeon), summing to 50 s.", "r²SCAN single point with band energies, 2 runs (11 atoms, 4×4×4 k-mesh, bands at 320 k-points): 13 to 17 s each on 16 vCPUs (Intel Xeon).", "BoltzTraP2, band interpolation and Boltzmann transport (11 atoms, 3 bands, 162 irreducible k-points): 6 s on 4 vCPUs (AMD EPYC).", "Together these used 12 vCPU-minutes."]}}